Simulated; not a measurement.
{"formula": "Pt3Si", "space_group": "Pnma", "property": "relaxed structure and formation energy", "method": {"name": "r²SCAN", "program": "our DFT code", "known_error": "On alloys and other crystals with few anions or none in our tests, it missed measured formation enthalpies by 0.05 eV per atom and volumes by 1.5% on average."}, "notes": ["A learned potential took the relaxation's first steps, and DFT finished it. No distortion of lower symmetry was looked for, except any that an order of spins or orbitals brings, so the crystal may be unstable against one.", "The values with spin–orbit coupling rest on a further run, with no atom moved. All the others leave it out. In our tests on six compounds, our DFT code and VASP differed by 0.01 eV per atom on average in the coupling's effect on the formation energy.", "The hull is built from a list of measured and predicted phases of these elements, in the same method. Most of those were relaxed by a learned potential and then loosely by DFT, which in a few left the potential's cell as it was.", "In our tests the cohesive energies of 22 transition metals missed by 0.4 eV per atom on average, and a compound carries its elements' errors in proportion.", "The states at the Fermi level are averaged over about 0.1 eV.", "A label such as Pt1 counts that element's sites, in the structure's order.", "The formation energy is relative to fcc Pt and diamond Si."], "structure": {"cell": {"a": 5.655, "b": 7.574, "c": 5.541}, "sites": [["Pt", "4c", 0.0042, 0.25, 0.0795], ["Pt", "8d", 0.1806, 0.0482, 0.6866], ["Si", "4c", 0.4126, 0.25, -0.0022]], "relaxed_in": "r²SCAN", "before_relaxation": {"source": "a calculated one from the Materials Project", "space_group": "Pnma", "cell": {"a": 5.649, "b": 7.575, "c": 5.561}, "sites": [["Pt", "4c", 0.005, 0.25, 0.0772], ["Pt", "8d", 0.1807, 0.0474, 0.6867], ["Si", "4c", 0.4151, 0.25, 0.0002]]}}, "values": {"formation_energy_eV_per_atom": -0.532, "energy_above_hull_meV_per_atom": 45, "cohesive_energy_eV_per_atom": 5.96, "band_gap_eV": 0.0, "states_at_fermi_level_per_eV_per_atom": 0.23, "unenhanced_sommerfeld_coefficient_mJ_per_K2_per_mol_of_atoms": 0.54, "density_g_per_cm3": 17.16, "volume_Å3_per_atom": 14.83, "magnetic_order": "none", "formation_energy_with_spin_orbit_eV_per_atom": -0.49, "band_gap_with_spin_orbit_eV": 0.0, "states_at_fermi_level_with_spin_orbit_per_eV_per_atom": 0.21, "dimensions_of_bonding": 3, "is_polar": false, "nearest_neighbours_Å": {"Pt–Si": 2.35}, "neighbours": {"Pt1": "2 Si at 2.35 and 2.40 Å (114° apart) and 8 Pt at 2.80 to 2.94 Å", "Pt2": "3 Si (1 at 2.38, 1 at 2.54 and 1 at 2.65 Å) and 10 Pt at 2.80 to 3.06 Å", "Si": "8 Pt at 2.35 to 2.65 Å"}, "shortest_distances_of_other_pairs_Å": {"Si–Si": 3.91}, "lowest_mixture_of_other_formulas": [{"formula": "Pt2Si", "space_group": "I4/mmm", "share_of_atoms": 0.75, "formation_energy_eV_per_atom": -0.769, "structure_is_from": "the Materials Project"}, {"formula": "Pt", "share_of_atoms": 0.25}], "energy_above_that_mixture_meV_per_atom": 45}, "measured": ["Measured: density 17.19 g/cm³ (β, CFe3 type).", "Measured on Pt3Si (phase not stated): formation enthalpy -0.546 eV/atom (298 K).", "Measured on Pt3Si (phase not stated): formation enthalpy -211 kJ/mol (298 K).", "Measured on Pt3Si (phase not stated): formation enthalpy -210.9 kJ/mol, or -0.5464 eV/atom."], "notes_on_the_results": {"notes": ["Another structure of this formula, one from the Materials Project in space group C2/m, lies 1 meV per atom above the crystal, which counts as a tie, and has nearly the same volume.", "The relaxed crystal is itself among the listed phases, one from the Materials Project, and the Materials Project or the COD lists a sample in its space group.", "No lower state came from starting with parallel spins.", "It has no gap, as the valence and conduction bands overlap, by at least 0.69 eV.", "With spin–orbit coupling it has no gap, as the valence and conduction bands overlap by at least 0.60 eV. Without it there is none, as they overlap by at least 0.69 eV. The two overlaps come from different k-points, so a change in them needn't all be the coupling's."]}, "run_times": {"relaxation_and_ground_state": ["Our DFT code, r²SCAN single point, 3 runs (16 atoms): from 13 s (150 k-points, light settings) to 29 s (150 k-points, spin-polarised, light settings) on 4 vCPUs, summing to 70 s.", "Our DFT code, r²SCAN single point, 2 runs (16 atoms): 17 s (392 k-points) and 21 s (150 k-points, spin-polarised, light settings) on 16 vCPUs (AMD EPYC).", "Our DFT code, r²SCAN relaxation (16 atoms, 160 k-points, 8 steps): 48 s on 16 vCPUs (AMD EPYC).", "Our DFT code, r²SCAN single point with band energies, 4 runs (16 atoms, 200 k-points): from 10 s (bands at 38 k-points) to 55 s (bands at 557 k-points) on 16 vCPUs (AMD EPYC), summing to 97 s.", "Our DFT code, r²SCAN single point with density of states (16 atoms, 90 k-points, 720-point k-mesh for the density of states): 13 s on 16 vCPUs (AMD EPYC).", "Our DFT code, r²SCAN+SOC single point with density of states (16 atoms, 90 k-points, 720-point k-mesh for the density of states): 13 s on one H100 GPU.", "Our DFT code, r²SCAN+SOC single point with band energies (16 atoms, 90 k-points, bands at 16 k-points): 6 s on one H100 GPU.", "Together these used 57 vCPU-minutes and 19 s of an H100."]}}